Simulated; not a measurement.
{"formula": "Cu5Au7Sn", "space_group": "Imm2", "property": "electric field gradients and quadrupole couplings", "method": {"name": "r²SCAN", "program": "dft", "known_error": "These runs use's own PAW data, which differ from the ground state's."}, "notes": ["The gradients are for atoms at rest. Vzz is the tensor's principal value of largest size. A coupling is the size of eQVzz/h, for the isotope's tabulated quadrupole moment Q (Stone, IAEA, INDC(NDS)-0833, 2021). A site's number counts its element's sites in the structure's order.", "Spin–orbit coupling is left out, which can move the gradients at and beside Au and Sn. In our tests it moved some heavy elements' by next to nothing, and Bi's in Bi₂Se₃ by over half."], "caution": "Some of these results are doubtful; see the notes after them.", "values": {"sites": {"Cu1": {"Vzz_1e21_V_per_m2": -2.91, "asymmetry": 0.54, "isotope": "63Cu", "quadrupole_coupling_size_MHz": 15.5, "highest_NQR_line_MHz": 8.09}, "Cu2": {"Vzz_1e21_V_per_m2": 2.81, "asymmetry": 0.56, "isotope": "63Cu", "quadrupole_coupling_size_MHz": 15.0, "highest_NQR_line_MHz": 7.87}, "Au1": {"Vzz_1e21_V_per_m2": -12.0, "asymmetry": 0.21, "Vzz_axis": "along b", "isotope": "197Au", "quadrupole_coupling_size_MHz": 159, "highest_NQR_line_MHz": 79.8}, "Au2": {"Vzz_1e21_V_per_m2": 9.98, "asymmetry": 0.94, "Vzz_axis": "along c (along its bonds to Au and Sn)", "isotope": "197Au", "quadrupole_coupling_size_MHz": 132, "highest_NQR_line_MHz": 75.1}, "Au3": {"Vzz_1e21_V_per_m2": 13.7, "asymmetry": 0.38, "Vzz_axis": "along c (towards a neighbouring Au)", "isotope": "197Au", "quadrupole_coupling_size_MHz": 181, "highest_NQR_line_MHz": 92.8}, "Au4": {"Vzz_1e21_V_per_m2": -11.7, "asymmetry": 0.48, "Vzz_axis": "along c", "isotope": "197Au", "quadrupole_coupling_size_MHz": 155, "highest_NQR_line_MHz": 80.5}, "Au5": {"Vzz_1e21_V_per_m2": -18.3, "asymmetry": 0.17, "Vzz_axis": "along c", "isotope": "197Au", "quadrupole_coupling_size_MHz": 242, "highest_NQR_line_MHz": 121}, "Sn": {"Vzz_1e21_V_per_m2": -6.75, "asymmetry": 0.82}}}, "structure": {"cell": {"a": 5.287, "b": 8.804, "c": 9.02}, "sites": [["Cu", "2a", 0, 0, 0], ["Cu", "8e", 0.2507, 0.2427, 0.0103], ["Au", "2a", 0, 0, 0.521], ["Au", "2b", 0, 0.5, 0.611], ["Au", "2b", 0, 0.5, 0.9409], ["Au", "4d", 0, 0.1666, 0.2531], ["Au", "4d", 0, 0.1956, 0.766], ["Sn", "2b", 0, 0.5, 0.2898]], "relaxed_in": "r²SCAN", "starting_structure": "a calculated one from the Alexandria database"}, "ground_state": {"method": "r²SCAN", "program": "dft", "energy_above_hull_meV_per_atom": 71, "magnetic_order": "none"}, "notes_on_the_results": {"notes": ["By Löwdin's projections in the DFT code, Au1's d orbitals hold 9.74 electrons, and dxy + dx²−y² − (dxz + dyz)/2 − dz² is +0.01, with z along the axis of Vzz; Au3's d orbitals hold 9.77 electrons, and dxy + dx²−y² − (dxz + dyz)/2 − dz² is −0.01, with z along the axis of Vzz; Au5's d orbitals hold 9.75 electrons, and dxy + dx²−y² − (dxz + dyz)/2 − dz² is +0.02, with z along the axis of Vzz. These counts move charge from anions to cations, so they compare only between sites with like neighbours, and to about 0.03 electron. A positive imbalance makes Vzz more positive, but uneven p orbitals, which aren't counted, often outweigh it.", "The gradient at Au1, Au2, Au3, Au4 and Au5 is less sure than the known error says. Those of linear gold(I) were 11 to 38% too small, and those of square-planar gold(III) up to 1.9 mm/s off, most of all where the measured one is near zero.", "At Cu1, Cu2 and Sn, a coarser mesh of k-points may change the gradient by up to a quarter, or by 0.04 × 10²¹ V/m² where it is small.", "Where the asymmetry is near 1, Vzz's sign and axis say little."]}, "run_times": {"this_property": ["r²SCAN single point with electric field gradients (13 atoms, 1,008 k-points): 3.1 min on 4 vCPUs (Intel Xeon).", "r²SCAN single point with electric field gradients on a coarser k-mesh as a check (13 atoms, 500 k-points): 2.1 min on 4 vCPUs (Intel Xeon).", "r²SCAN single point (13 atoms, 500 k-points): 65 s on 16 vCPUs (Intel Xeon).", "Together these used 38 vCPU-minutes."]}}